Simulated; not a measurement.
{"formula": "Zr3ZnC2", "space_group": "P6_3/mmc", "property": "relaxed structure and formation energy", "method": {"name": "r²SCAN", "program": "dft", "known_error": "On alloys and other crystals with few anions or none in our tests, it missed measured formation enthalpies by 0.05 eV per atom and volumes by 1.5% on average. Its competing phases and elements may have used any of our builds. Put on one zero, their energies agreed within 0.13 meV per atom in nine of ten, but about one magnetic run in fifty ended in another state."}, "notes": ["A learned potential took the relaxation's first steps, and DFT finished it. No distortion of lower symmetry was looked for, except any that an order of spins or orbitals brings, so the crystal may be unstable against one.", "The hull is built from a list of measured and predicted phases of these elements, in the same method. Most of those were relaxed by a learned potential and then loosely by DFT, which in a few left the potential's cell as it was.", "In our tests the cohesive energies of 22 transition metals missed by 0.4 eV per atom on average, and a compound carries its elements' errors in proportion.", "The states at the Fermi level are averaged over about 0.1 eV.", "A label such as Zr1 counts that element's sites, in the structure's order.", "The formation energy is relative to ω-Zr (lower in r²SCAN than its usual form), hcp Zn and graphite.", "Our list of phases has no other structure of this formula, so none was compared."], "values": {"formation_energy_eV_per_atom": -0.75, "energy_above_hull_meV_per_atom": 65, "cohesive_energy_eV_per_atom": 6.38, "band_gap_eV": 0.0, "states_at_fermi_level_per_eV_per_atom": 0.41, "unenhanced_sommerfeld_coefficient_mJ_per_K2_per_mol_of_atoms": 0.96, "density_g_per_cm3": 6.36, "volume_Å3_per_atom": 15.79, "magnetic_order": "none", "dimensions_of_bonding": 3, "is_polar": false, "nearest_neighbours_Å": {"Zr–C": 2.26, "Zr–Zn": 3.01}, "neighbours": {"Zr1": "6 C at 2.39 Å and 12 Zr (6 at 3.24 and 6 at 3.33 Å) [ZrC₆ octahedron]", "Zr2": "3 C at 2.26 Å, 3 Zn at 3.01 Å and 9 Zr (3 at 3.24 and 6 at 3.33 Å)", "Zn": "6 Zr at 3.01 Å and 6 Zn at 3.33 Å [anticuboctahedron]", "C": "6 Zr (3 at 2.26 and 3 at 2.39 Å) [CZr₆ octahedron, angles 88 to 95°]"}, "lowest_mixture_of_other_formulas": [{"formula": "Zr6C5", "space_group": "C2/m", "share_of_atoms": 0.611, "formation_energy_eV_per_atom": -0.975, "structure_is_from": "Alexandria"}, {"formula": "Zr3Zn3C", "space_group": "Fd-3m", "share_of_atoms": 0.389, "formation_energy_eV_per_atom": -0.565, "structure_is_from": "the Materials Project"}], "energy_above_that_mixture_meV_per_atom": 65}, "structure": {"cell": {"a": 3.335, "c": 19.677}, "sites": [["Zr", "2a", 0, 0, 0], ["Zr", "4f", "1/3", "2/3", 0.1326], ["Zn", "2b", 0, 0, 0.25], ["C", "4f", "1/3", "2/3", 0.572]], "relaxed_in": "r²SCAN", "before_relaxation": {"source": "a calculated one from the Open Quantum Materials Database", "space_group": "P6_3/mmc", "cell": {"a": 3.342, "c": 19.757}, "sites": [["Zr", "2a", 0, 0, 0], ["Zr", "4f", "1/3", "2/3", 0.1323], ["Zn", "2b", 0, 0, 0.25], ["C", "4f", "1/3", "2/3", 0.572]]}}, "notes_on_the_results": {"notes": ["Through its 6 C, Zr1 shares edges with 12 Zr, and corners with 6 Zr (Zr–C–Zr 175°). Through its 3 C, Zr2 shares edges with 3 Zr, and corners with 9 Zr (Zr–C–Zr 95 to 175°). That count leaves out Zn.", "No lower state came from starting with parallel spins."]}, "run_times": {"relaxation_and_ground_state": ["The learned potential PET-MAD, first guess at the structure, which DFT may not use (12 atoms): 12 s on 4 vCPUs (Intel Xeon).", "r²SCAN single point, 5 runs (12 atoms): from 13 s (98 k-points, spin-polarised) to 23 s (242 k-points, spin-polarised, light settings) on 4 vCPUs (AMD EPYC), summing to 82 s.", "r²SCAN relaxation (12 atoms, 242 k-points, 7 steps): 10 s on 16 vCPUs (AMD EPYC).", "r²SCAN single point with band energies (12 atoms, 288 k-points, bands at 138 k-points): 11 s on 16 vCPUs (AMD EPYC).", "Together these used 12 vCPU-minutes."]}}